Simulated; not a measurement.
{"formula": "Ba2YScO5", "space_group": "Cmc2_1", "property": "piezoelectric response", "method": {"name": "r²SCAN, from the Berry phases and stresses of strained cells, the Born charges and the vibrations at Γ, at 0 K", "program": "dft", "known_error": "In our tests of r²SCAN on three crystals like wurtzite, d₃₃ was 2 to 20% from the measured one, and a soft crystal's coefficients, or those whose electrons' and atoms' parts largely cancel, can be much further off."}, "notes": ["The coefficients are the independent ones of one domain, in Voigt's notation, with x along a and y in the plane of a and b. e is for a held strain, and d for a free crystal. Both change sign in the inverted crystal.", "The remaining notes are on the crystal's structure and ground state.", "The gap in r²SCAN is typically 20 to 30% too narrow, by our tests."], "structure": {"cell": {"a": 3.592, "b": 14.091, "c": 11.772}, "sites": [["Ba", "4a", 0, 0.0973, 0], ["Ba", "4a", 0, 0.1484, 0.3824], ["Y", "4a", 0, 0.2147, 0.6642], ["Sc", "4a", 0, 0.4754, 0.23], ["O", "4a", 0, 0.0504, 0.6549], ["O", "4a", 0, 0.2772, 0.0373], ["O", "4a", 0, 0.3215, 0.2793], ["O", "4a", 0, 0.375, 0.686], ["O", "4a", 0, 0.4906, 0.8917]], "relaxed_in": "r²SCAN", "starting_structure": "a calculated one from the Alexandria database"}, "values": {"largest_longitudinal_e_C_per_m2": 0.95, "largest_longitudinal_d_pC_per_N": 26.9, "largest_shear_d_pC_per_N": 27.7, "size_of_hydrostatic_d_pC_per_N": 17.8, "largest_longitudinal_g_mV_m_per_N": 154, "largest_thickness_coupling_k2_percent": 8.5, "largest_shear_thickness_coupling_k2_percent": 8.6, "largest_clamped_film_e31f_C_per_m2": 1.01, "largest_harvesting_figure_GPa": 6.2, "e_C_per_m2": {"e15": 0.27, "e24": 0.15, "e31": 0.35, "e32": 0.2, "e33": 0.95}, "d_pC_per_N": {"d15": 9.1, "d24": 2.8, "d31": 0.7, "d32": -9.8, "d33": 26.9}, "elastic_constants_GPa": {"C11": 169, "C12": 69.6, "C13": 34.3, "C22": 209, "C23": 81.6, "C33": 64.0, "C44": 52.2, "C55": 29.8, "C66": 58.0}}, "ground_state": {"method": "r²SCAN", "program": "dft", "energy_above_hull_meV_per_atom": 56, "magnetic_order": "none"}, "notes_on_the_results": {"notes": ["The longitudinal e is largest in size along c, at +0.95 C/m². Of that, −0.19 comes from the electrons with the atoms held, and +1.14 from the atoms' shifts.", "A plate's most nearly longitudinal thickness vibration has a coupling k² of up to 8.5%, with the plate's normal along c. Along it, the static permittivity with the cell held is 17.1, and the stiffness against stretching is 64 GPa. A shear thickness vibration's k² is up to 8.6%, with the normal along (x, y, z) = (0.00, 0.48, 0.88). Its motion is along (x, y, z) = (0.00, −0.63, 0.78), with an e of 0.50 C/m² in size and a stiffness at zero field of 16.8 GPa. The static permittivity along that normal is 17.6.", "In a film that its substrate holds in the plane, the transverse coefficient e₃₁,f, which is the charge on its faces for a stretch in the plane, is up to 1.01 C/m² in size, with the film's normal along c. With that normal, e₃₁,f is −1.01 C/m² for a stretch along (x, y, z) = (0.00, 1.00, 0.00), against −0.15 for one across that. Of the −1.01, +0.24 comes from the electrons with the atoms held, and −1.25 from the atoms' shifts, to which the vibration at 148 cm⁻¹ (38% Ba, 36% O, 14% Sc and 12% Y, by kinetic energy) gives −0.69. The harvesting figure e₃₁,f²/ε is up to 6.2 GPa, with the normal along c, where the film's relative permittivity is 18.7.", "In size, the largest longitudinal d is 26.9 pC/N, along c. The largest voltage coefficient g of a plate with electrodes on its faces, which is d over the free crystal's permittivity, both along its normal, is 154 mV m/N, along c. The largest shear coefficient of any cut is 27.7 pC/N in size, with the field along (x, y, z) = (0.00, 0.59, 0.81), and the shear in a plane that contains the field. The hydrostatic coefficient, which is the polarisation that an equal pressure on all sides gives, is 17.8 pC/N in size. For a field along the polar axis, in whichever sense gives the larger result, the least of the three principal strain coefficients is −9.8 pC/N."]}, "run_times": {"this_property": ["r²SCAN DFPT Γ-point phonons, permittivity and Born charges with their ground state (18 atoms, 40 k-points, further k-points of its own for the field's response): 46 s on 16 vCPUs (AMD EPYC).", "r²SCAN single point with Berry-phase polarisation (18 atoms, 147 k-points): 2.1 min on 4 vCPUs (Intel Xeon).", "r²SCAN single point with Berry-phase polarisation, 6 runs (18 atoms, 147 k-points): 13 to 15 s each on 16 vCPUs (AMD EPYC), summing to 83 s.", "Together these used 43 vCPU-minutes."]}}